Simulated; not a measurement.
{"formula": "BaAgO2", "space_group": "P4/mmm", "property": "relaxed structure and formation energy", "method": {"name": "r²SCAN", "program": "dft", "known_error": "On oxides and halides in our tests, it missed measured formation enthalpies by 0.07 eV per atom and volumes by 1% on average. Its competing phases and elements may have used any of our builds. Put on one zero, their energies agreed within 0.13 meV per atom in nine of ten, but about one magnetic run in fifty ended in another state."}, "notes": ["A learned potential took the relaxation's first steps, and DFT finished it. No distortion of lower symmetry was looked for, except any that an order of spins or orbitals brings, so the crystal may be unstable against one.", "The hull is built from a list of measured and predicted phases of these elements, in the same method. Most of those were relaxed by a learned potential and then loosely by DFT, which in a few left the potential's cell as it was.", "In our tests the cohesive energies of 22 transition metals missed by 0.4 eV per atom on average, and a compound carries its elements' errors in proportion.", "The states at the Fermi level are averaged over about 0.1 eV.", "The formation energy is relative to fcc Ag, bcc Ba and O₂ molecules.", "The relaxed crystal is itself among the listed phases, one from the Materials Project."], "caution": "Some of these results are doubtful; see the notes after them.", "structure": {"cell": {"a": 4.272, "c": 3.67}, "sites": [["Ag", "1a", 0, 0, 0], ["Ba", "1d", 0.5, 0.5, 0.5], ["O", "2f", 0, 0.5, 0]], "relaxed_in": "r²SCAN", "before_relaxation": {"source": "a calculated one from the Materials Project", "space_group": "P4/mmm", "cell": {"a": 4.281, "c": 3.702}, "sites": [["Ag", "1a", 0, 0, 0], ["Ba", "1d", 0.5, 0.5, 0.5], ["O", "2f", 0, 0.5, 0]]}}, "values": {"formation_energy_eV_per_atom": -1.62, "energy_above_hull_meV_per_atom": 0, "cohesive_energy_eV_per_atom": 4.27, "band_gap_eV": 0.0, "states_at_fermi_level_per_eV_per_atom": 0.15, "unenhanced_sommerfeld_coefficient_mJ_per_K2_per_mol_of_atoms": 0.35, "density_g_per_cm3": 6.87, "volume_Å3_per_atom": 16.74, "magnetic_order": "none", "dimensions_of_bonding": 3, "is_polar": false, "nearest_neighbours_Å": {"Ag–O": 2.14, "Ba–O": 2.82}, "neighbours": {"Ag": "4 O at 2.14 Å [AgO₄ square]", "Ba": "8 O at 2.82 Å [BaO₈ cube]", "O": "2 Ag at 2.14 Å (180° apart) and 4 Ba at 2.82 Å"}, "shortest_distances_of_other_pairs_Å": {"Ag–Ba": 3.53, "Ag–Ag": 3.67, "Ba–Ba": 3.67}, "lowest_mixture_of_other_formulas": [{"formula": "Ba2AgO3", "space_group": "Immm", "share_of_atoms": 0.6, "formation_energy_eV_per_atom": -2.044, "structure_is_by_analogy": true}, {"formula": "BaAg2O4", "space_group": "I4_1/a", "share_of_atoms": 0.263, "formation_energy_eV_per_atom": -1.074, "structure_is_by_analogy": true}, {"formula": "BaAg6O4", "space_group": "Pnna", "share_of_atoms": 0.138, "formation_energy_eV_per_atom": -0.687, "structure_is_from": "the Materials Project"}], "energy_above_that_mixture_meV_per_atom": -17}, "notes_on_the_results": {"notes": ["Through its 4 O, Ag shares edges with 8 Ba, and corners with 4 Ag (Ag–O–Ag 180°). Through its 8 O, Ba shares faces with 2 Ba, edges with 8 Ag and 4 Ba, and corners with 8 Ba.", "Learned potentials relaxed some other structures of this formula and put them higher, and DFT didn't calculate them, so one may still be lower. The nearest is in space group Cmcm, and is estimated to lie about 45 meV per atom higher.", "No lower state came from starting with parallel or opposed spins.", "By the formula's charges, there are holes on its Ag or its anions, which r²SCAN may spread too far. So the real crystal may have moments or a gap, as most other salts with such holes do in our calculations."]}, "run_times": {"relaxation_and_ground_state": ["The learned potential PET-MAD, first guess at the structure, which DFT may not use (4 atoms): 8 s on 4 vCPUs (Intel Xeon).", "r²SCAN single point, 9 runs: from 4 s (4 atoms, 256 k-points, light settings) to 18 s (8 atoms, 128 k-points, spin-polarised, light settings) on 4 vCPUs (Intel Xeon), summing to 68 s.", "r²SCAN relaxation, 2 runs (4 atoms): 5 s (504 k-points, 4 steps) and 23 s (3,146 k-points, 5 steps) on 4 vCPUs.", "r²SCAN single point with band energies (4 atoms, 686 k-points, bands at 291 k-points): 19 s on 4 vCPUs (Intel Xeon Platinum 8488C).", "Together these used 8.2 vCPU-minutes."]}}